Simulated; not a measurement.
{"formula": "Pb3Cd3(BO3)4", "space_group": "P6_3/m", "property": "refractive index and optical absorption", "method": {"name": "r²SCAN by independent particles, moved to HSE06's gap, without excitons, local fields, phonons or spin–orbit coupling", "program": "dft", "known_error": "In our tests on 54 crystals with direct gaps over 1.2 eV, it missed the refractive index measured below the gap by 3% on average, while Abbe numbers were about a quarter too high, and absorption near the edge was often only half the measured."}, "notes": ["If p, d or f levels of Pb form a band edge, spin–orbit coupling mixes them, which can brighten a weak or forbidden transition, though not one that parity forbids, and can shrink the spread between polarisations.", "The onsets share the error of HSE06's gap. In our tests on 150 semiconductors to which it gave 1 to 4 eV, HSE06 missed the measured gap by 0.3 eV on average, and was up to about 1 eV too narrow in ionic ones.", "The remaining notes are on the crystal's structure and ground state.", "The gap in r²SCAN is typically 20 to 30% too narrow, by our tests."], "caution": "Some of these results are doubtful; see the notes after them.", "values": {"refractive_index_at_long_wavelengths": 1.94, "electronic_permittivity": 3.76, "refractive_index_at_589_nm": 1.99, "refractive_index_at_589_nm_by_polarisation": {"across c": 1.99, "along c": 1.98}, "birefringence_at_long_wavelengths": 0.009, "birefringence_at_589_nm": 0.013, "abbe_number": 28, "onset_of_direct_absorption_at_1_per_μm_eV": 4.51, "onset_above_band_gap_eV": 0.68, "onset_of_direct_absorption_at_10_per_μm_eV": 4.71, "direct_absorption_at_589_nm_per_μm": 0, "efficiency_of_an_ideal_solar_cell_0.5_μm_thick_by_direct_absorption_percent": 0.0}, "structure": {"cell": {"a": 10.027, "c": 7.009}, "sites": [["Pb", "6h", 0.134, 0.2864, 0.25], ["Cd", "6g", 0.5, 0, 0], ["B", "2c", "1/3", "2/3", 0.25], ["B", "6h", 0.3932, 0.1911, 0.25], ["O", "6h", 0.1876, 0.5374, 0.25], ["O", "6h", 0.4519, 0.3462, 0.25], ["O", "12i", 0.1059, 0.7524, 0.5822]], "relaxed_in": "r²SCAN", "starting_structure": "a calculated one from the Materials Project"}, "ground_state": {"method": "r²SCAN", "program": "dft", "energy_above_hull_meV_per_atom": 0, "magnetic_order": "none"}, "notes_on_the_results": {"notes": ["Every transition is moved up by 0.93 eV, which makes the least direct gap 3.99 eV, as in HSE06. The band gap in HSE06 is 3.83 eV, and without phonons nothing is absorbed between the two.", "The transition across r²SCAN's least direct gap, at Γ, is forbidden or nearly so: its Kane energy 2|p|²/m is under 0.01 eV. The first transition at that point whose mean Kane energy is 1 eV or more lies 1.18 eV higher.", "Direct absorption that is under 1 per μm, but can still matter in a thick piece, begins at the least direct gap of 3.99 eV.", "Some polarisation reaches 1 per μm at 4.49 eV, and at 4.95 eV all of them do, a spread of 0.46 eV. By axis, it is first reached at 4.49 eV across c and 4.95 eV along c.", "Up to 11 eV, the mean ε₂, smoothed by 0.1 eV, has peaks of 1.3 at 4.8 eV, 4.0 at 6.4 eV and 4.2 at 7.4 eV.", "Spin–orbit coupling, which is left out, narrows the least direct gap by 0.06 eV, and may move the onsets by as much."]}, "run_times": {"this_property": ["HSE06 single point with band energies (44 atoms, 12 k-points, bands at 5 k-points): 53 s on 16 vCPUs (AMD EPYC).", "r²SCAN single point with independent-particle optics (44 atoms, 36 k-points, 317 bands, k·p interpolation between the k-points): 3.3 min on 4 vCPUs (AMD EPYC).", "r²SCAN single point with independent-particle optics (44 atoms, 36 k-points, 1 k-point for the optics, 69 empty bands): 20 s on 16 vCPUs (AMD EPYC).", "Together these used 33 vCPU-minutes."]}}